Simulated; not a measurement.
{"formula": "FeAs4", "space_group": "C222_1", "property": "point defect", "of": {"defect": "Te on As's site", "site": ["As", "8c", 0.1815, 0.1881, 0.6242]}, "method": {"name": "r²SCAN supercell at one k-point, searched from several starting structures in PBEsol, corrected for its size, and set against HSE06's band edges", "program": "VASP 6.6.1, with our DFT code for the band edges and the permittivity, and pydefect 0.10.1 for the correction"}, "notes": ["Charges from +1 to −1 were calculated, in a supercell of 60 atoms whose images lie 11.0 Å apart. There, at one mean-value k-point, away from Γ, VASP relaxed eleven defect structures with PBEsol, and then, with r²SCAN, the best at each charge that the defect held. A relaxation stops, often at its first step in the second functional, once it is predicted to gain under 4 meV more in the first or 8 meV in the second, and that gain is counted. One that runs out of steps may have up to 50 meV left. The size correction (after Kumagai and Oba) uses a static permittivity of 28 to 33 by axis. Of two sites it is on the one that is lowest at a charge of +1, by 0.42 eV in PBEsol. Its other charges were started only there, and on another site its levels may differ.", "Only the nearest neighbours are listed, so longer bonds may be left out. HSE06 may make the gap of a non-magnetic compound of Fe far too wide, as it does pyrite's by over 1 eV, so levels may lie nearer one edge or both than is given. The edges' error also passes into the formation energies of charged states, and of those with a shallow or localised carrier.", "The remaining notes are on the crystal's structure and ground state.", "r²SCAN puts the magnetic metals Cr, Fe and Co too low in energy beside many of their compounds, so one that has been made can seem unstable, most of all where that element is among its competing phases."], "caution": "Some of these results are doubtful; see the notes after them.", "values": {"host_band_gap_eV": 1.5, "stable_charges": [1, 0], "transition_levels": [{"charges": "+1/0", "above_valence_band_eV": 1.49, "below_conduction_band_eV": 0.01, "kind": "shallow donor"}], "formation_energy_with_fermi_level_at_valence_band_top_eV": {"+1": -0.28, "0": 1.21}, "formation_energy_with_fermi_level_in_mid_gap_eV": 0.47, "growth_for_these_energies": {"favours_the_defect": "most", "chemical_potentials_from_elements_at_0_K_eV": {"Te": 0.0, "As": 0.0}, "in_equilibrium_with": ["the phases into which the crystal would decompose, in its place", "elemental As", "elemental Te"]}}, "structure": {"cell": {"a": 5.389, "b": 10.97, "c": 5.931}, "sites": [["Fe", "4b", 0, 0.1787, 0.25], ["As", "8c", 0.1815, 0.1881, 0.6242], ["As", "8c", 0.2189, 0.4772, 0.7022]], "relaxed_in": "r²SCAN", "starting_structure": "a calculated one from the Alexandria database"}, "ground_state": {"method": "r²SCAN", "program": "our DFT code", "energy_above_hull_meV_per_atom": 30, "magnetic_order": "none"}, "notes_on_the_results": {"notes": ["Aligned by the mean electrostatic potential, HSE06's valence-band top lies 0.59 eV below r²SCAN's, and its conduction-band bottom 0.36 eV above r²SCAN's, whose gap is 0.55 eV with the supercell's settings. Unless it is said below, a deep level stays put while those edges move, so its depth changes by that edge's shift.", "The level (+1/0) is shallow: no deeper state of its electron was found by a search that began in PBEsol, and a hydrogen-like model with a calculated band mass of 0.48 free-electron masses binds it by under 0.01 eV.", "At a charge of +1, it has 2 Fe at 2.45 to 2.51 Å and 2 As at 2.61 to 2.72 Å, where As had 2 Fe at 2.37 to 2.43 Å and 2 As at 2.46 to 2.59 Å.", "These energies put the crystal 30 meV per atom above its competing phases of other formulas, so it is taken as level with them, which narrows the chemical potentials' range or fixes them.", "This method can miss carriers that trap themselves on low-spin Co in its oxides, so it may miss one on Fe here, and a shallow level may in truth be deep. At a charge of −1 the extra electrons spread widely from each of the search's usual starting structures that settled in PBEsol, whose conduction band lies too low. So four distorted starting structures were relaxed again at a k-point where that band lies 0.15 eV higher. None gave a settled structure with those electrons localised in the gap. A DX centre isn't ruled out.", "With the Fermi level less than 0.28 eV above the valence-band top its energy is below zero, so it would form until it had pushed the Fermi level back.", "The remaining notes are on the crystal's structure and ground state.", "Another structure of this formula, one built by analogy with a form of FeP₄, in space group C2/c, lies 13 meV per atom below the crystal.", "At its size, the gap in r²SCAN is typically 20 to 40% too narrow, by our tests, and can be under half the real one."], "on_the_method": {"known_error": "Twenty donors' levels were 0.15 eV from measured ones on average, but the seven deeper than 0.1 eV were 0.4 off and the worst 1.4; formation energies were 0.5 eV off for Schottky and Frenkel pairs, nearly all in halides, and a like calculation of neutral oxygen vacancies was 0.8 eV off."}}, "run_times": {"this_property": ["Our DFT code, r²SCAN single point (10 atoms, 72 k-points): 19 s on 4 vCPUs (Intel Xeon).", "Our DFT code, HSE06 single point with band energies (10 atoms, 90 k-points, bands at 10 k-points): 3.8 min on 16 vCPUs (Intel Xeon).", "Our DFT code, r²SCAN single point with band energies (10 atoms, 135 k-points, bands at 4 k-points): 19 s on 4 vCPUs (Intel Xeon).", "Our DFT code, r²SCAN DFPT Γ-point phonons, permittivity and Born charges with their ground state (10 atoms, 240 k-points, further k-points of its own for the field's response): 72 s on 16 vCPUs (Intel Xeon).", "pydefect, finite-size charge corrections, 10 runs: 2 to 3 s each on 4 vCPUs (AMD EPYC), summing to 24 s.", "Its runs, timed or not, include those on the perfect crystal, and any on an element, but not those behind its hull of competing phases."]}}